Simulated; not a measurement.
{"series": "Ions by the loss of X from Si(NHtBu)X3, in the gas", "what_changes": "the ligand X", "about": "These values are gathered from the members' own records, and the series may have further members that aren't given here. A pair of members is compared in the methods that have both. The methods disagree on it if two put it in opposite orders, each by more than any stated margin, and it's otherwise too close to tell if one is within that margin. Signs are counted likewise. A percentage is null where the mean size is within the margin. Agreement between methods doesn't show that they're right.", "quantities": [{"quantity": "the threshold at 0 K of dissociative attachment, with the electron on what is lost, in eV", "methods_and_checks": ["A threshold is the least energy that an electron has to bring for the parts at rest, with no barrier or resonance calculated, and a negative one means that the step gives out energy. Single points in PySCF, in a triple-zeta basis with diffuse functions (quadruple zeta for CCSD(T)), on ωB97X-D3(BJ) structures, with a shared spin–orbit shift and, unless the value is vertical, zero-point energy. A member may never have been made. Each ion has the lowest form that any start reached. Other isomers weren't searched for, and may lie lower. Thresholds of attachment aren't checked against measurements."], "members": [{"member": "e⁻ + SiH3(NHtBu) → SiH2(NHtBu) + H⁻ (X = H)", "ωB97M-V": 3.09, "PBE0-D3(BJ)": 3.02, "r²SCAN-D4": 2.93, "B2GP-PLYP-D3(BJ)": 3.23, "CCSD(T)": 3.11}, {"member": "e⁻ + SiMe3(NHtBu) → SiMe2(NHtBu) + CH3⁻ (X = Me)", "ωB97M-V": 3.92, "PBE0-D3(BJ)": 3.79, "r²SCAN-D4": 3.67, "B2GP-PLYP-D3(BJ)": 3.84, "CCSD(T)": 3.83}, {"member": "e⁻ + SiF3(NHtBu) → SiF2(NHtBu) + F⁻ (X = F)", "ωB97M-V": 3.73, "PBE0-D3(BJ)": 3.53, "r²SCAN-D4": 3.57, "B2GP-PLYP-D3(BJ)": 3.62, "CCSD(T)": 3.75}, {"member": "e⁻ + SiCl3(NHtBu) → SiCl2(NHtBu) + Cl⁻ (X = Cl)", "ωB97M-V": 1.26, "PBE0-D3(BJ)": 1.11, "r²SCAN-D4": 1.05, "B2GP-PLYP-D3(BJ)": 1.18, "CCSD(T)": 1.25}], "agreement": {"margin": 0.05, "all methods": {"on_each_member's_sign": {"agree": 4, "disagree": 0}, "on_each_pair's_order": {"agree": 6, "disagree": 0}}, "PBE0-D3(BJ) against ωB97M-V": {"on_each_member's_sign": {"agree": 4, "disagree": 0}, "on_each_pair's_order": {"agree": 6, "disagree": 0}, "mean_difference": -0.137, "mean_absolute_difference_as_percent_of_the_mean_size": 4.6, "mean_absolute_difference_in_changes_between_members_as_percent_of_their_mean_size": 4.8}, "r²SCAN-D4 against ωB97M-V": {"on_each_member's_sign": {"agree": 4, "disagree": 0}, "on_each_pair's_order": {"agree": 6, "disagree": 0}, "mean_difference": -0.195, "mean_absolute_difference_as_percent_of_the_mean_size": 6.5, "mean_absolute_difference_in_changes_between_members_as_percent_of_their_mean_size": 3.7}, "B2GP-PLYP-D3(BJ) against ωB97M-V": {"on_each_member's_sign": {"agree": 4, "disagree": 0}, "on_each_pair's_order": {"agree": 6, "disagree": 0}, "mean_difference": -0.0325, "mean_absolute_difference_as_percent_of_the_mean_size": 3.4, "mean_absolute_difference_in_changes_between_members_as_percent_of_their_mean_size": 8.7}, "CCSD(T) against ωB97M-V": {"on_each_member's_sign": {"agree": 4, "disagree": 0}, "on_each_pair's_order": {"agree": 6, "disagree": 0}, "mean_difference": -0.015, "mean_absolute_difference_as_percent_of_the_mean_size": 1.2, "mean_absolute_difference_in_changes_between_members_as_percent_of_their_mean_size": 4.2}}}, {"quantity": "the threshold at 0 K of dissociative ionisation, in eV", "methods_and_checks": ["A threshold is the least energy that an electron has to bring for the parts at rest, with no barrier or resonance calculated, and a negative one means that the step gives out energy. Single points in PySCF, in a triple-zeta basis with diffuse functions (quadruple zeta for CCSD(T)), on ωB97X-D3(BJ) structures, with a shared spin–orbit shift and, unless the value is vertical, zero-point energy. A member may never have been made. Each ion has the lowest form that any start reached. Other isomers weren't searched for, and may lie lower. The check that follows covers only the members that are marked as within it. On 16 measured thresholds of dissociative ionisation (of halomethanes, three hydrides and three carbonyls), ωB97M-V is off by a mean of 0.25 eV (2.1%), which passes the limit of 3% that was set beforehand, as do its trends."], "members": [{"member": "e⁻ + SiH3(NHtBu) → SiH2(NHtBu)⁺ + H + 2 e⁻ (X = H)", "ωB97M-V": 9.95, "PBE0-D3(BJ)": 9.89, "r²SCAN-D4": 9.94, "B2GP-PLYP-D3(BJ)": 9.86, "CCSD(T)": 10.01}, {"member": "e⁻ + SiMe3(NHtBu) → SiMe2(NHtBu)⁺ + CH3 + 2 e⁻ (X = Me)", "ωB97M-V": 9.25, "PBE0-D3(BJ)": 9.16, "r²SCAN-D4": 9.03, "B2GP-PLYP-D3(BJ)": 9.13, "CCSD(T)": 9.31}, {"member": "e⁻ + SiF3(NHtBu) → SiF2(NHtBu)⁺ + F + 2 e⁻ (X = F)", "ωB97M-V": 13.98, "PBE0-D3(BJ)": 13.85, "r²SCAN-D4": 13.97, "B2GP-PLYP-D3(BJ)": 13.95, "CCSD(T)": 14.09}, {"member": "e⁻ + SiCl3(NHtBu) → SiCl2(NHtBu)⁺ + Cl + 2 e⁻ (X = Cl)", "ωB97M-V": 11.38, "PBE0-D3(BJ)": 11.34, "r²SCAN-D4": 11.35, "B2GP-PLYP-D3(BJ)": 11.27, "CCSD(T)": 11.38}], "agreement": {"margin": 0.05, "all methods": {"on_each_member's_sign": {"agree": 4, "disagree": 0}, "on_each_pair's_order": {"agree": 6, "disagree": 0}}, "PBE0-D3(BJ) against ωB97M-V": {"on_each_member's_sign": {"agree": 4, "disagree": 0}, "on_each_pair's_order": {"agree": 6, "disagree": 0}, "mean_difference": -0.08, "mean_absolute_difference_as_percent_of_the_mean_size": 0.7, "mean_absolute_difference_in_changes_between_members_as_percent_of_their_mean_size": 1.9}, "r²SCAN-D4 against ωB97M-V": {"on_each_member's_sign": {"agree": 4, "disagree": 0}, "on_each_pair's_order": {"agree": 6, "disagree": 0}, "mean_difference": -0.0675, "mean_absolute_difference_as_percent_of_the_mean_size": 0.6, "mean_absolute_difference_in_changes_between_members_as_percent_of_their_mean_size": 4.2}, "B2GP-PLYP-D3(BJ) against ωB97M-V": {"on_each_member's_sign": {"agree": 4, "disagree": 0}, "on_each_pair's_order": {"agree": 6, "disagree": 0}, "mean_difference": -0.0875, "mean_absolute_difference_as_percent_of_the_mean_size": 0.8, "mean_absolute_difference_in_changes_between_members_as_percent_of_their_mean_size": 1.9}, "CCSD(T) against ωB97M-V": {"on_each_member's_sign": {"agree": 4, "disagree": 0}, "on_each_pair's_order": {"agree": 6, "disagree": 0}, "mean_difference": 0.0575, "mean_absolute_difference_as_percent_of_the_mean_size": 0.5, "mean_absolute_difference_in_changes_between_members_as_percent_of_their_mean_size": 2.1}}}, {"quantity": "the threshold at 0 K of dissociative attachment, with the electron on what remains, in eV", "methods_and_checks": ["A threshold is the least energy that an electron has to bring for the parts at rest, with no barrier or resonance calculated, and a negative one means that the step gives out energy. Single points in PySCF, in a triple-zeta basis with diffuse functions (quadruple zeta for CCSD(T)), on ωB97X-D3(BJ) structures, with a shared spin–orbit shift and, unless the value is vertical, zero-point energy. A member may never have been made. Each ion has the lowest form that any start reached. Other isomers weren't searched for, and may lie lower. Thresholds of attachment aren't checked against measurements."], "members": [{"member": "e⁻ + SiH3(NHtBu) → SiH2(NHtBu)⁻ + H (X = H)", "ωB97M-V": 2.68, "PBE0-D3(BJ)": 2.62, "r²SCAN-D4": 2.66, "B2GP-PLYP-D3(BJ)": 2.76, "CCSD(T)": 2.7}, {"member": "e⁻ + SiMe3(NHtBu) → SiMe2(NHtBu)⁻ + CH3 (X = Me)", "ωB97M-V": 3.04, "PBE0-D3(BJ)": 3.0, "r²SCAN-D4": 2.85, "B2GP-PLYP-D3(BJ)": 3.02, "CCSD(T)": 2.96}, {"member": "e⁻ + SiF3(NHtBu) → SiF2(NHtBu)⁻ + F (X = F)", "ωB97M-V": 5.2, "PBE0-D3(BJ)": 5.17, "r²SCAN-D4": 5.34, "B2GP-PLYP-D3(BJ)": 5.33, "CCSD(T)": 5.33}, {"member": "e⁻ + SiCl3(NHtBu) → SiCl2(NHtBu)⁻ + Cl (X = Cl)", "ωB97M-V": 2.5, "PBE0-D3(BJ)": 2.55, "r²SCAN-D4": 2.61, "B2GP-PLYP-D3(BJ)": 2.54, "CCSD(T)": 2.51}], "agreement": {"margin": 0.05, "all methods": {"on_each_member's_sign": {"agree": 4, "disagree": 0}, "on_each_pair's_order": {"agree": 5, "disagree": 0, "too_close_to_tell": 1}}, "PBE0-D3(BJ) against ωB97M-V": {"on_each_member's_sign": {"agree": 4, "disagree": 0}, "on_each_pair's_order": {"agree": 6, "disagree": 0}, "mean_difference": -0.02, "mean_absolute_difference_as_percent_of_the_mean_size": 1.3, "mean_absolute_difference_in_changes_between_members_as_percent_of_their_mean_size": 4.0}, "r²SCAN-D4 against ωB97M-V": {"on_each_member's_sign": {"agree": 4, "disagree": 0}, "on_each_pair's_order": {"agree": 5, "disagree": 0, "too_close_to_tell": 1}, "mean_difference": 0.01, "mean_absolute_difference_as_percent_of_the_mean_size": 3.4, "mean_absolute_difference_in_changes_between_members_as_percent_of_their_mean_size": 13.2}, "B2GP-PLYP-D3(BJ) against ωB97M-V": {"on_each_member's_sign": {"agree": 4, "disagree": 0}, "on_each_pair's_order": {"agree": 6, "disagree": 0}, "mean_difference": 0.0575, "mean_absolute_difference_as_percent_of_the_mean_size": 2.0, "mean_absolute_difference_in_changes_between_members_as_percent_of_their_mean_size": 5.8}, "CCSD(T) against ωB97M-V": {"on_each_member's_sign": {"agree": 4, "disagree": 0}, "on_each_pair's_order": {"agree": 6, "disagree": 0}, "mean_difference": 0.02, "mean_absolute_difference_as_percent_of_the_mean_size": 1.8, "mean_absolute_difference_in_changes_between_members_as_percent_of_their_mean_size": 7.6}}}]}